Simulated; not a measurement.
{"formula": "BaMoO3", "space_group": "P4/mmm", "property": "vacancy", "of": {"defect": "O vacancy", "charge": 0}, "method": {"name": "r²SCAN+U (U = 2.7 eV on Mo) supercell, relaxed in a fixed cell", "program": "dft"}, "notes": ["An element's sites are numbered in the order in which the structure lists them.", "The remaining notes are on the crystal's structure and ground state.", "r²SCAN+U can choose the wrong magnetic order, or give one to a crystal that really has none.", "With a U, an order of the d orbitals can distort a crystal far more than it really does."], "caution": "The crystal's structure or ground state is in some doubt; see the notes after the results.", "values": {"formation_energy_with_its_atom_put_in_its_element_eV": null, "element_as": null, "change_of_net_moment_muB": null}, "structure": {"cell": {"a": 4.135, "c": 3.965}, "sites": [["Ba", "1a", 0, 0, 0], ["Mo", "1d", 0.5, 0.5, 0.5], ["O", "1c", 0.5, 0.5, 0], ["O", "2e", 0, 0.5, 0.5]], "relaxed_in": "r²SCAN+U (U = 2.7 eV on Mo)", "starting_structure": "a calculated one from the Materials Project"}, "ground_state": {"method": "r²SCAN+U", "program": "dft", "energy_above_hull_meV_per_atom": 20, "magnetic_order": "antiferromagnetic"}, "notes_on_the_results": {"notes": ["Its energy isn't settled. The crystal itself has a lower form, into which the defect lets it relax. With the atom put back, the supercell of 80 atoms relaxes to 19 meV per atom under the crystal, or 1.53 eV in all. There O has moved furthest, by 0.08 Å, and to within 0.1 Å the space group is P4/mmm. It changes the moments of atoms over 5.0 Å away by up to 0.5 μB, so the supercell has left the crystal's magnetic state. In a supercell of 80 atoms that repeats every 11.5 Å, the calculation gave 5.39 eV for the vacancy on O2, against O₂'s fitted energy. The vacancy is set against the supercell relaxed without it, which lies 1.53 eV under the undistorted crystal. A lone vacancy's energy in this crystal may be very different, so nothing here counts as a value. A learned potential (PET-OMat) gave DFT its first guess.", "The remaining notes are on the crystal's structure and ground state.", "The crystal's relaxation began in space group Pm-3m with 5 atoms in the primitive cell, and didn't keep that symmetry.", "The crystal lies 20 meV per atom above another structure of this formula, one built by analogy with a form of SrMoO₃, in space group P4/mmm too but with its atoms arranged differently.", "Against the structure on which the magnetic orders were first compared, the lowest one's relaxation strains the crystal by up to 3.0%.", "The crystal comes out as a metal with its U, which suits insulators: a U favours moments, and an order of charges or orbitals that would open a gap can be missed."]}, "run_times": {"this_property": ["The learned potential PET-OMat, relaxations of a supercell with a vacancy (79 atoms, 2 defect positions): 21 s on 16 vCPUs (AMD EPYC).", "r²SCAN+U relaxation in a fixed cell, 3 runs (16 k-points, spin-polarised): from 8.1 min (79 atoms, 7 steps) to 29 min (79 atoms, 12 steps) on 16 vCPUs (AMD EPYC), summing to 57 min.", "r²SCAN+U single point, 2 runs (spin-polarised): 18 s (10 atoms, 1,000 k-points) and 21 min (79 atoms, 16 k-points) on 16 vCPUs (AMD EPYC).", "r²SCAN+U single point (10 atoms, 128 k-points, spin-polarised): 13 s on 4 vCPUs (AMD EPYC).", "r²SCAN+U single point, 4 runs (spin-polarised): from 9.3 min (80 atoms, 5×5×5 k-mesh) to 14 min (79 atoms, 16 k-points) on 32 vCPUs (AMD EPYC), summing to 49 min.", "r²SCAN+U single point, with its SCF unconverged, 2 runs (79 atoms, 16 k-points, spin-polarised): 11 to 13 min each on 16 vCPUs (AMD EPYC).", "Together these used 54 vCPU-hours.", "Its runs, timed or not, include those on the perfect crystal, but not any shared ones behind its element's energy."]}}